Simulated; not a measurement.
{"formula": "NbV5Ir2", "space_group": "P-4m2", "property": "plasma frequency and Fermi velocity", "method": {"name": "r²SCAN", "program": "The DFT code and BoltzTraP2 26.3.1", "known_error": "In our tests on 28 metals, its plasma frequencies missed the measured ones by 13% in the median and were mostly too high, most of all in the magnets Fe and FeSn, at 1.7 and 2.6 times the measured."}, "notes": ["BoltzTraP2 interpolated the bands from 448 irreducible k-points. The sums over the Fermi surface are at 300 K, without spin–orbit coupling. The plasma frequency is Drude's, unscreened. All electrons are taken to have one mean free path λ, which isn't calculated. Correlations that make electrons heavier are left out."], "structure": {"cell": {"a": 4.822, "c": 4.849}, "sites": [["Nb", "1a", 0, 0, 0], ["V", "1d", 0, 0, 0.5], ["V", "4k", 0.2521, 0.5, 0.2533], ["Ir", "2g", 0, 0.5, 0.7437]], "relaxed_in": "r²SCAN", "starting_structure": "a calculated one from the Open Quantum Materials Database"}, "values": {"plasma_frequency_eV": 3.93, "rms_fermi_velocity_1e5_m_per_s": 4.22, "resistivity_times_mean_free_path_1e-16_ohm_m2": 13.8, "lowest_plasma_frequency_eV": 3.9, "highest_plasma_frequency_eV": 3.98, "resistivity_times_mean_free_path_along_best_axis_1e-16_ohm_m2": 13.7, "resistivity_times_mean_free_path_along_worst_axis_1e-16_ohm_m2": 13.9}, "ground_state": {"method": "r²SCAN", "program": "dft", "energy_above_hull_meV_per_atom": 40, "magnetic_order": "none"}, "notes_on_the_results": {"notes": ["The plasma frequency is 3.90 eV in the ab plane and 3.98 along c, with a root mean square of 3.93. On their own k-mesh, these sums have 0.47 states per eV and atom at the Fermi level.", "The resistivity times λ is 13.9 × 10⁻¹⁶ Ω m² in the ab plane and 13.7 along c, with a harmonic mean of 13.8."]}, "run_times": {"this_property": ["r²SCAN single point with band energies, 2 runs (8 atoms, 392 k-points): 18 s (bands at 75 k-points) and 18 s (bands at 180 k-points) on 4 vCPUs (AMD EPYC).", "r²SCAN single point with band energies, 3 runs (8 atoms, 392 k-points): from 13 s (bands at 448 k-points) to 16 s (bands at 320 k-points) on 16 vCPUs (AMD EPYC), summing to 44 s.", "BoltzTraP2, band interpolation and Boltzmann transport, 3 runs (8 atoms): from 4 s (7 bands, 180 irreducible k-points) to 7 s (8 bands, 448 irreducible k-points) on 4 vCPUs (AMD EPYC), summing to 16 s.", "Together these used 15 vCPU-minutes."]}}